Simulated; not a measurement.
{"formula": "YFe5Al", "space_group": "Pnma", "property": "electric field gradients and quadrupole couplings", "method": {"name": "r²SCAN", "program": "dft", "known_error": "In our tests on 74 crystals, none a known magnet or with a U, 83 quadrupole couplings lay typically 10% from the measured ones, but small ones can be far off, and in four salts with nearly degenerate d orbitals Fe's Mössbauer splittings were mostly 1.6 to 3 times too large."}, "notes": ["The gradients are for atoms at rest. Vzz is the tensor's principal value of largest size. A coupling is the size of eQVzz/h, for the isotope's tabulated quadrupole moment Q (Stone, IAEA, INDC(NDS)-0833, 2021). A site's number counts its element's sites in the structure's order.", "The gradients are those of the magnetic state, whose order, uneven filling of the orbitals or slight distortion can give a site a gradient or an asymmetry that the structure's symmetry forbids. Where it makes a site's atoms differ, the largest is given. An NQR line leaves out the hyperfine field of that order, which would split it.", "The remaining notes are on the crystal's structure and ground state.", "r²SCAN puts the magnetic metals Cr, Fe and Co too low in energy beside many of their compounds, so one that has been made can seem unstable, most of all where that element is among its competing phases.", "r²SCAN can give a metal moments that are too large, or that the real one lacks, and can choose the wrong order."], "caution": "Some of these results are doubtful; see the notes after them.", "structure": {"cell": {"a": 8.057, "b": 4.978, "c": 10.241}, "sites": [["Y", "4c", 0.2388, 0.25, 0.0619], ["Fe", "4c", 0.0849, 0.25, 0.5173], ["Fe", "4c", 0.195, 0.25, 0.7526], ["Fe", "4c", 0.4494, 0.25, 0.6092], ["Fe", "8d", 0.0577, 0.0045, 0.31], ["Al", "4c", 0.351, 0.25, 0.3598]], "relaxed_in": "r²SCAN", "starting_structure": "a calculated one from the Alexandria database"}, "values": {"sites": {"Y": {"Vzz_1e21_V_per_m2": 1.81, "asymmetry": 0.71}, "Fe1": {"Vzz_1e21_V_per_m2": -7.05, "asymmetry": 0.51}, "Fe2": {"Vzz_1e21_V_per_m2": -7.09, "asymmetry": 0.06}, "Fe3": {"Vzz_1e21_V_per_m2": -4.95, "asymmetry": 0.89}, "Fe4": {"Vzz_1e21_V_per_m2": -5.3, "asymmetry": 0.44}, "Al": {"Vzz_1e21_V_per_m2": 0.91, "asymmetry": 0.85, "Vzz_axis": "along b", "isotope": "27Al", "quadrupole_coupling_size_MHz": 3.21, "highest_NQR_line_MHz": 0.87}}}, "ground_state": {"method": "r²SCAN", "program": "dft", "energy_above_hull_meV_per_atom": 72, "magnetic_order": "ferromagnetic"}, "notes_on_the_results": {"notes": ["By Löwdin's projections, Al's p orbital along the axis of Vzz holds 0.89 electrons, and the two across it 0.93 each on average. These counts move charge from anions to cations, so they compare only between sites with like neighbours, and to about 0.03 electron. In our tests an imbalance of under 0.2 electron followed the gradient poorly.", "At Y, Fe1, Fe2, Fe3 and Fe4, a coarser mesh of k-points may change the gradient by up to a quarter, or by 0.04 × 10²¹ V/m² where it is small.", "Where the asymmetry is near 1, Vzz's sign and axis say little."]}, "run_times": {"this_property": ["r²SCAN single point with electric field gradients, 2 runs (28 atoms, spin-polarised): 2.7 min (240 k-points) and 2.7 min (120 k-points) on 16 vCPUs (Intel Xeon).", "r²SCAN single point (28 atoms, 240 k-points, spin-polarised): 4.8 min on 16 vCPUs (Intel Xeon).", "Together these used 2.7 vCPU-hours."]}}